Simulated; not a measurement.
{"formula": "NiGa2", "space_group": "Fm-3m", "property": "relaxed structure and formation energy", "method": {"name": "r²SCAN", "program": "dft", "known_error": "On alloys and other crystals with few anions or none in our tests, it missed measured formation enthalpies by 0.05 eV per atom and volumes by 1.5% on average. Its competing phases and elements may have used any of our builds. Put on one zero, their energies agreed within 0.13 meV per atom in nine of ten, but about one magnetic run in fifty ended in another state."}, "notes": ["A learned potential took the relaxation's first steps, and DFT finished it. No distortion of lower symmetry was looked for, except any that an order of spins or orbitals brings, so the crystal may be unstable against one.", "The hull is built from a list of measured and predicted phases of these elements, in the same method. Most of those were relaxed by a learned potential and then loosely by DFT, which in a few left the potential's cell as it was.", "In our tests the cohesive energies of 22 transition metals missed by 0.4 eV per atom on average, and a compound carries its elements' errors in proportion.", "The states at the Fermi level are averaged over about 0.1 eV.", "The formation energy is relative to ferromagnetic fcc Ni and α-Ga."], "values": {"formation_energy_eV_per_atom": -0.32, "energy_above_hull_meV_per_atom": 47, "cohesive_energy_eV_per_atom": 3.76, "band_gap_eV": 0.0, "states_at_fermi_level_per_eV_per_atom": 0.39, "unenhanced_sommerfeld_coefficient_mJ_per_K2_per_mol_of_atoms": 0.92, "density_g_per_cm3": 7.39, "volume_Å3_per_atom": 14.84, "magnetic_order": "none", "dimensions_of_bonding": 3, "is_polar": false, "nearest_neighbours_Å": {"Ni–Ga": 2.44}, "neighbours": {"Ni": "8 Ga at 2.44 Å [cube]", "Ga": "4 Ni at 2.44 Å and 6 Ga at 2.81 Å"}, "shortest_distances_of_other_pairs_Å": {"Ni–Ni": 3.98}, "lowest_mixture_of_other_formulas": [{"formula": "Ni3Ga7", "space_group": "R-3m", "share_of_atoms": 0.667, "formation_energy_eV_per_atom": -0.337, "structure_is_from": "our own calculations"}, {"formula": "Ni2Ga3", "space_group": "P-3m1", "share_of_atoms": 0.333, "formation_energy_eV_per_atom": -0.426, "structure_is_from": "the Materials Project"}], "energy_above_that_mixture_meV_per_atom": 47}, "structure": {"cell": {"a": 5.626}, "sites": [["Ni", "4a", 0, 0, 0], ["Ga", "8c", 0.25, 0.25, 0.25]], "relaxed_in": "r²SCAN", "before_relaxation": {"source": "a calculated one from the Alexandria database", "space_group": "Fm-3m", "cell": {"a": 5.703}, "sites": [["Ni", "4a", 0, 0, 0], ["Ga", "8c", 0.25, 0.25, 0.25]]}}, "notes_on_the_results": {"notes": ["Another structure of this formula, one from Alexandria in space group I4/mmm, lies 17 meV per atom below the crystal. That structure has a formation energy of −0.337 eV per atom and 14.8 Å³ per atom, and is listed with 6 atoms in its primitive cell. On its own mesh of k-points, that structure's gap is zero in r²SCAN.", "The relaxed crystal is itself among the listed phases, one built by analogy with a form of PtGa₂.", "No lower state came from starting with parallel spins."]}, "run_times": {"relaxation_and_ground_state": ["The learned potential PET-OMat, first guess at the structure, which DFT may not use (3 atoms): 8 s on 4 vCPUs (AMD EPYC).", "r²SCAN single point, 4 runs (3 atoms): from 4 s to 6 s (both of those: 9×9×9 k-mesh, spin-polarised, light settings) on 4 vCPUs (AMD EPYC), summing to 21 s.", "r²SCAN relaxation, 2 runs (3 atoms): 4 s (9×9×9 k-mesh, 7 steps) and 9 s (17×17×17 k-mesh, 4 steps) on 4 vCPUs (AMD EPYC).", "r²SCAN single point with band energies (3 atoms, 1,024 k-points, bands at 177 k-points): 6 s on 4 vCPUs (AMD EPYC).", "Together these used 3.2 vCPU-minutes."]}}